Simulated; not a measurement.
{"material": "amorphous Zr₀.₆Sn₀.₄O₂ on 3C-SiC", "family": "amorphous insulators on silicon, germanium and other cubic channels", "design": {"channel": "3C-SiC", "host": "Zr", "guest": "Sn", "share": 0.4, "nitrogen": 0}, "what": "one cell of amorphous Zr₀.₆Sn₀.₄O₂", "formula": "Sn14Zr21O70", "method": "Quenched from the melt with the learned potential PET-MAD, which also gave the vibrations, and relaxed with its cell in r²SCAN (our DFT code). The gap with vibrations is from one snapshot, so its difference from the gap at rest is noisy. A gap is at Γ. It passes over one filled level for every 20 anions, and up to as many empty ones that are spread over fewer than ten atoms. The optical permittivity is from r²SCAN in VASP.", "check_against_measurements": {"summary": "This method failed its check, against internal photoemission from one group on 12 channels and photoemission from seven groups on silicon. Between channels, a change in the insulator's conduction edge over the channel's valence edge was 0.68 eV off (root mean square), where 0.5 was allowed and predicting no change gives 0.70. A change of insulator was 0.69 eV off for electrons, against 0.64, and 0.87 for holes, against 0.92. Without silica, both were about twice as far off as predicting no change. Against internal photoemission, the conduction edges of insulators other than silica lay 0.5 eV too low on silicon, on average, and 0.5 eV too high on germanium. Barriers for holes were 0.7 eV too high on average, and Al₂O₃'s and HfO₂'s on silicon 0.9 to 2.3 eV too high. Nine of the alloy channels weren't compared, SiGe among them. The channel's gap, which the barrier for electrons subtracts, is unchecked, as are the density, the permittivity and the bonds.", "properties": {}}, "caveats": ["By our own rule, a cell is partly crystallised if its cations' strongest Bragg peak is over half a perfect crystal's. Glassy ones have 0.15 to 0.4 of it, and some lie between.", "The hybrid's gaps of these glasses can miss those of real films by about 2 eV either way. Silica's is 9.9 eV against a measured 8.9 (Afanas'ev and Stesmans, 2000)."], "quench_ps": 14.1, "partly_crystallised": false, "density_g_cm3": 5.455, "optical_permittivity_zz": 4.119, "gap_ev": {"r2scan": 3.548, "hse06": 4.589, "dielectric_dependent_pbe0": 5.269, "dielectric_dependent_pbe0_with_vibrations": 4.866}, "cations": {"Sn": {"anions_around": 5.786, "median_bond_angstrom": 2.061}, "Zr": {"anions_around": 6.333, "median_bond_angstrom": 2.141}}, "largest_force_left_ev_angstrom": 0.045, "structure_from_learned_potential": {"lattice_angstrom": [[11.3, 0.0, 0.0], [0.0, 11.3, 0.0], [0.0, 0.0, 11.3]], "sites_fractional": [["Sn", 0.6387, 0.0704, 0.9271], ["O", 0.0902, 0.3295, 0.1438], ["O", 0.363, 0.3225, 0.4061], ["Sn", 0.347, 0.828, 0.5305], ["O", 0.9362, 0.1308, 0.4509], ["O", 0.788, 0.3541, 0.7972], ["O", 0.8786, 0.4704, 0.1132], ["O", 0.1617, 0.5001, 0.01], ["O", 0.3472, 0.9694, 0.4254], ["O", 0.5313, 0.7105, 0.7933], ["O", 0.6255, 0.5314, 0.6998], ["O", 0.5005, 0.7109, 0.0808], ["O", 0.6259, 0.9895, 0.0926], ["O", 0.1068, 0.6808, 0.152], ["Zr", 0.4315, 0.3298, 0.9922], ["Sn", 0.0496, 0.5058, 0.1686], ["Zr", 0.884, 0.8964, 0.8353], ["O", 0.9678, 0.3601, 0.5955], ["Sn", 0.7106, 0.6645, 0.8025], ["Zr", 0.7745, 0.3686, 0.9857], ["O", 0.6999, 0.2028, 0.0417], ["Sn", 0.501, 0.8723, 0.1504], ["Zr", 0.2831, 0.369, 0.7062], ["O", 0.4632, 0.3768, 0.6535], ["O", 0.5613, 0.9526, 0.8153], ["O", 0.2324, 0.4972, 0.2319], ["O", 0.2393, 0.5027, 0.5843], ["Zr", 0.5596, 0.0473, 0.6498], ["O", 0.8504, 0.5846, 0.707], ["O", 0.4639, 0.5185, 0.4866], ["O", 0.1638, 0.8538, 0.5688], ["O", 0.352, 0.5216, 0.7964], ["Zr", 0.319, 0.6423, 0.1301], ["Sn", 0.6262, 0.3461, 0.7313], ["O", 0.0928, 0.9208, 0.3189], ["Zr", 0.7534, 0.1494, 0.4353], ["O", 0.783, 0.8022, 0.6922], ["O", 0.2623, 0.6829, 0.4493], ["O", 0.2718, 0.2009, 0.6583], ["Zr", 0.2522, 0.2936, 0.23], ["Sn", 0.3154, 0.0504, 0.0093], ["O", 0.7392, 0.7048, 0.4371], ["Sn", 0.1522, 0.6733, 0.5995], ["Zr", 0.0388, 0.8466, 0.1318], ["Zr", 0.2983, 0.5096, 0.4038], ["Zr", 0.5753, 0.1563, 0.1783], ["O", 0.2476, 0.2073, 0.0613], ["Zr", 0.5966, 0.5635, 0.0775], ["O", 0.0879, 0.1726, 0.848], ["O", 0.8905, 0.8688, 0.464], ["Zr", 0.5725, 0.6405, 0.3807], ["Zr", 0.4121, 0.8439, 0.8248], ["Sn", 0.0319, 0.9674, 0.4888], ["Zr", 0.988, 0.3182, 0.4289], ["O", 0.4754, 0.1457, 0.9882], ["O", 0.8009, 0.0389, 0.8724], ["O", 0.6002, 0.1722, 0.7732], ["O", 0.004, 0.8737, 0.9659], ["O", 0.4262, 0.5947, 0.2808], ["O", 0.4197, 0.0335, 0.1945], ["O", 0.2692, 0.9912, 0.8446], ["O", 0.654, 0.4705, 0.3951], ["O", 0.6625, 0.4011, 0.138], ["O", 0.0053, 0.6382, 0.5155], ["O", 0.9575, 0.4855, 0.3266], ["O", 0.2938, 0.7162, 0.9547], ["O", 0.4182, 0.9077, 0.993], ["O", 0.7142, 0.5465, 0.9446], ["Zr", 0.149, 0.0642, 0.7319], ["O", 0.0809, 0.6507, 0.7613], ["O", 0.1482, 0.0869, 0.5405], ["O", 0.6949, 0.0224, 0.5481], ["O", 0.5877, 0.8189, 0.2976], ["O", 0.1524, 0.3535, 0.385], ["O", 0.6031, 0.2254, 0.34], ["O", 0.1258, 0.421, 0.7903], ["O", 0.7761, 0.7799, 0.9148], ["O", 0.1845, 0.9725, 0.1077], ["O", 0.4339, 0.2832, 0.1722], ["O", 0.952, 0.3699, 0.9269], ["O", 0.3172, 0.725, 0.6892], ["O", 0.3352, 0.8082, 0.2149], ["O", 0.8784, 0.8354, 0.1986], ["Sn", 0.8587, 0.7134, 0.5637], ["Zr", 0.458, 0.5895, 0.6632], ["O", 0.4103, 0.9376, 0.6562], ["O", 0.3, 0.3112, 0.8773], ["O", 0.0002, 0.9688, 0.6911], ["O", 0.2358, 0.1395, 0.3171], ["Sn", 0.7819, 0.4598, 0.2687], ["O", 0.4982, 0.7315, 0.5295], ["Zr", 0.9435, 0.4381, 0.7482], ["Sn", 0.3074, 0.149, 0.4844], ["Zr", 0.7647, 0.8627, 0.3237], ["Sn", 0.2596, 0.9638, 0.2705], ["O", 0.7279, 0.0359, 0.3019], ["O", 0.5791, 0.3683, 0.9072], ["O", 0.6881, 0.6151, 0.2233], ["O", 0.6769, 0.2816, 0.5656], ["Sn", 0.2059, 0.5938, 0.8675], ["O", 0.828, 0.3006, 0.3439], ["O", 0.4211, 0.5008, 0.056], ["Zr", 0.122, 0.3115, 0.9547], ["Zr", 0.5392, 0.3427, 0.4653], ["O", 0.4752, 0.1581, 0.5336]]}, "structure_after_r2scan": {"lattice_angstrom": [[11.328, -0.178, 0.242], [-0.178, 11.149, 0.148], [0.242, 0.148, 11.331]], "sites_fractional": [["Sn", 0.636, 0.0796, 0.9286], ["O", 0.0766, 0.3251, 0.1542], ["O", 0.3598, 0.3196, 0.4121], ["Sn", 0.3523, 0.8297, 0.5373], ["O", 0.9327, 0.1484, 0.453], ["O", 0.7903, 0.3679, 0.7951], ["O", 0.8798, 0.4789, 0.1053], ["O", 0.1695, 0.4734, 0.9973], ["O", 0.3446, 0.9698, 0.4274], ["O", 0.5281, 0.7009, 0.7988], ["O", 0.629, 0.536, 0.6892], ["O", 0.5091, 0.7289, 0.0905], ["O", 0.6191, 0.0178, 0.1039], ["O", 0.1146, 0.6746, 0.1238], ["Zr", 0.4186, 0.3568, 0.9699], ["Sn", 0.0525, 0.5031, 0.1564], ["Zr", 0.8693, 0.9039, 0.8243], ["O", 0.9564, 0.3867, 0.5888], ["Sn", 0.7059, 0.6675, 0.799], ["Zr", 0.7733, 0.3798, 0.9811], ["O", 0.6977, 0.2178, 0.0317], ["Sn", 0.5003, 0.89, 0.1641], ["Zr", 0.2836, 0.3441, 0.7095], ["O", 0.4672, 0.3705, 0.6548], ["O", 0.5668, 0.9558, 0.8208], ["O", 0.2325, 0.5034, 0.2305], ["O", 0.2512, 0.4959, 0.5973], ["Zr", 0.5614, 0.0533, 0.6505], ["O", 0.8564, 0.5984, 0.7136], ["O", 0.4635, 0.5143, 0.4884], ["O", 0.1881, 0.8518, 0.6168], ["O", 0.3602, 0.4868, 0.8168], ["Zr", 0.3265, 0.6502, 0.1384], ["Sn", 0.6349, 0.3505, 0.7235], ["O", 0.0932, 0.9196, 0.3466], ["Zr", 0.7516, 0.1459, 0.4157], ["O", 0.7713, 0.8087, 0.6861], ["O", 0.2648, 0.6839, 0.4629], ["O", 0.2813, 0.172, 0.6667], ["Zr", 0.2379, 0.2946, 0.2269], ["Sn", 0.3159, 0.0572, 0.0075], ["O", 0.7437, 0.6936, 0.4388], ["Sn", 0.1561, 0.6694, 0.6149], ["Zr", 0.0453, 0.8374, 0.0862], ["Zr", 0.2978, 0.5059, 0.4093], ["Zr", 0.5576, 0.1946, 0.1624], ["O", 0.222, 0.1924, 0.0726], ["Zr", 0.6009, 0.5805, 0.083], ["O", 0.0844, 0.1331, 0.8558], ["O", 0.8831, 0.8699, 0.4579], ["Zr", 0.5738, 0.6424, 0.3855], ["Zr", 0.4189, 0.8419, 0.839], ["Sn", 0.0113, 0.9887, 0.4884], ["Zr", 0.9803, 0.3377, 0.4271], ["O", 0.4704, 0.1655, 0.9851], ["O", 0.8004, 0.0482, 0.8774], ["O", 0.6085, 0.1757, 0.7718], ["O", 0.014, 0.867, 0.9213], ["O", 0.429, 0.5947, 0.2855], ["O", 0.406, 0.0463, 0.1952], ["O", 0.2775, 0.9801, 0.8505], ["O", 0.6485, 0.4698, 0.3845], ["O", 0.6547, 0.4068, 0.14], ["O", 0.0144, 0.656, 0.5242], ["O", 0.9568, 0.5003, 0.3179], ["O", 0.301, 0.7189, 0.9614], ["O", 0.4224, 0.9177, 0.0029], ["O", 0.7126, 0.5545, 0.9452], ["Zr", 0.1517, 0.0315, 0.7331], ["O", 0.0849, 0.6078, 0.7743], ["O", 0.1435, 0.0855, 0.5486], ["O", 0.6937, 0.0287, 0.5452], ["O", 0.5921, 0.825, 0.3029], ["O", 0.1507, 0.3654, 0.3915], ["O", 0.5993, 0.2184, 0.33], ["O", 0.12, 0.3729, 0.7769], ["O", 0.763, 0.7863, 0.913], ["O", 0.1819, 0.9583, 0.1091], ["O", 0.4129, 0.3047, 0.1567], ["O", 0.9497, 0.3616, 0.9271], ["O", 0.315, 0.6961, 0.7213], ["O", 0.3355, 0.8118, 0.2277], ["O", 0.8958, 0.8306, 0.1767], ["Sn", 0.8589, 0.7173, 0.5646], ["Zr", 0.4568, 0.5786, 0.667], ["O", 0.424, 0.9251, 0.6637], ["O", 0.292, 0.2753, 0.8772], ["O", 0.9866, 0.9602, 0.6742], ["O", 0.2277, 0.1415, 0.3238], ["Sn", 0.7828, 0.4682, 0.2624], ["O", 0.4945, 0.7263, 0.5366], ["Zr", 0.9547, 0.4464, 0.7497], ["Sn", 0.3058, 0.144, 0.4847], ["Zr", 0.7791, 0.8463, 0.309], ["Sn", 0.2494, 0.9641, 0.2756], ["O", 0.7676, 0.0209, 0.3008], ["O", 0.5744, 0.3774, 0.896], ["O", 0.6982, 0.6308, 0.2233], ["O", 0.6758, 0.2846, 0.5589], ["Sn", 0.2273, 0.5918, 0.8704], ["O", 0.8267, 0.3076, 0.3353], ["O", 0.4294, 0.5209, 0.0513], ["Zr", 0.1093, 0.2835, 0.9488], ["Zr", 0.5373, 0.3385, 0.4657], ["O", 0.4743, 0.154, 0.5294]]}, "run_times": ["r²SCAN and HSE06 on the channel's crystal in our DFT code (8 atoms): 9 s on 16 vCPUs (AMD EPYC).", "melt, quench and vibrations of the glass with PET-MAD, 6 runs (105 atoms): 2,635 to 2,782 s each on 4 vCPUs (AMD EPYC).", "r²SCAN relaxation of the glass in our DFT code, 6 runs (105 atoms): 156 to 496 s each on 16 vCPUs (AMD EPYC, Intel Xeon).", "levels of the glass in our DFT code, once with HSE06 and twice with dielectric-dependent PBE0, 6 runs (105 atoms): 268 to 823 s each on 16 vCPUs (AMD EPYC, Intel Xeon).", "melt and quench of the insulator on the channel with PET-MAD, 10 runs (231 atoms): 689 to 1,535 s each on 16 vCPUs (AMD EPYC, Intel Xeon).", "r²SCAN relaxation of the stack in our DFT code, 10 runs (231 atoms): 81 to 292 s each on 16 vCPUs (AMD EPYC, Intel Xeon)."]}